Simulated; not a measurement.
{"formula": "Ni2HfSnO6", "space_group": "R3", "property": "orbital make-up of the electronic states", "method": {"name": "r²SCAN+U (U = 2.4 eV on Ni), with Löwdin's projections of the states", "program": "our DFT code", "known_error": "In our tests on eleven compounds of Cr to Ni, VASP's U, which acts on other orbitals than our DFT code's, gave the d states 1 to 9 points more of the valence edge, in one made the lowest empty state another band's, and moved the d states' centre up by up to 0.4 eV and the anion's p down by up to 0.6 in the five where those were compared, while another choice of orbitals often changes a share by 10 to 60% of itself."}, "notes": ["Our DFT code projects the states on free atoms' orbitals, made orthogonal by Löwdin's method, and our own script averages over energy, so counts and shares are approximate.", "A shell's centre is the mean energy of the middle 80% of its filled states, over all its element's atoms, and its marks are the means around their 10% and 90% points. Its count includes its share of the bonds, so a formally empty shell has one too.", "What a shell has below the lowest energy that is counted, as in the 2s bands of N, O and F, is left out, so its count can be short.", "Energies are from the valence-band top, and states are counted down to −12 eV, or −17 for Sn 5s. A shell may have gaps between its marks, so its centre is a mean and needn't be a level. Weight in a distant band can pull a mark far out, and the centre too.", "The U lowers the filled states of the shell that it acts on and raises the empty ones, so these figures depend on its size.", "The shares of the highest filled and the lowest empty state are means over any states that are degenerate with them. Those within 0.3 eV can differ, since a flatter band nearby can outweigh that state.", "These states are calculated without spin–orbit coupling, which would split Hf 5d and Sn 5p.", "The remaining notes are on the crystal's structure and ground state.", "In our tests on oxides of divalent Mn or Ni, the gap in r²SCAN with a U was mostly too narrow, by up to 1.8 eV.", "r²SCAN+U can choose the wrong magnetic order, or give one to a crystal that really has none."], "caution": "Some of these results are doubtful; see the notes after them.", "values": {"filled_shells": {"Ni 3d": {"electrons_per_atom": 8.2, "centre_eV": -2.5, "lower_mark_eV": -5.0, "upper_mark_eV": -0.7}, "Hf 5d": {"electrons_per_atom": 1.7, "centre_eV": -3.79, "lower_mark_eV": -5.7, "upper_mark_eV": -1.6}, "Sn 5s": {"electrons_per_atom": 0.6, "centre_eV": -6.75, "lower_mark_eV": -7.1, "upper_mark_eV": -3.4}, "Sn 5p": {"electrons_per_atom": 0.9, "centre_eV": -4.47, "lower_mark_eV": -5.6, "upper_mark_eV": -2.0}, "O 2p": {"electrons_per_atom": 5.1, "centre_eV": -2.8, "lower_mark_eV": -5.4, "upper_mark_eV": -0.7}}, "shares_within_0.3_eV_of_the_valence_band_top_percent": {"O 2p": 64, "Ni 3d": 33, "Hf 5d": 1, "the rest": 2}, "shares_within_0.3_eV_of_the_conduction_band_bottom_percent": {"Sn 5s": 23, "O 2p": 14, "Ni 3d": 4, "Sn 5p": 2, "Hf 5d": 1, "the rest": 57}, "shares_of_the_highest_filled_state_percent": {"O 2p": 67, "Ni 3d": 30, "Hf 5d": 1, "the rest": 2}, "shares_of_the_lowest_empty_state_percent": {"Sn 5s": 22, "O 2p": 11, "Sn 5p": 1, "the rest": 65}}, "structure": {"cell": {"a": 5.216, "c": 14.177}, "sites": [["Ni", "3a", 0, 0, 0], ["Ni", "3a", 0, 0, 0.4973], ["Hf", "3a", 0, 0, 0.2036], ["Sn", "3a", 0, 0, 0.7012], ["O", "9b", 0.032, 0.6687, 0.2679], ["O", "9b", 0.0318, 0.3608, 0.7666]], "relaxed_in": "r²SCAN+U (U = 2.4 eV on Ni)", "starting_structure": "a calculated one from the Alexandria database"}, "ground_state": {"method": "r²SCAN+U", "program": "our DFT code", "energy_above_hull_meV_per_atom": 44, "magnetic_order": "ferrimagnetic"}, "notes_on_the_results": {"notes": ["The rest of the states lies in shells that aren't named, such as most elements' outer s, or in no orbital, as between the atoms. At the conduction-band bottom it is so large that the named shells are a poor description. Most metals' empty p shells aren't projected on, so their neighbours' counts and shares take in part of that weight.", "The remaining notes are on the crystal's structure and ground state.", "Its opposed Ni moments are equal, as in an antiferromagnet, and it counts as ferrimagnetic only because no symmetry relates their sites."]}, "run_times": {"this_property": ["Our DFT code, r²SCAN+U single point with density of states (10 atoms, 6×6×6 k-mesh, 13×13×13 k-mesh for the density of states, spin-polarised): 55 s on 16 vCPUs (AMD EPYC)."]}}